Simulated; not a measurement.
{"formula": "Y8IrIn2", "space_group": "C2/m", "property": "Mössbauer parameters", "of": {"nucleus": "193Ir"}, "method": {"name": "r²SCAN", "program": "dft", "known_error": "These runs use's own PAW data, which differ from the ground state's."}, "notes": ["Spin–orbit coupling is left out, which can move the gradients at and beside Ir and In. In our tests it moved some heavy elements' by next to nothing, and Bi's in Bi₂Se₃ by over half."], "values": {"sites": {"Ir": {"isomer_shift_mm_per_s": 2.58, "quadrupole_splitting_mm_per_s": -1.93, "Vzz_1e21_V_per_m2": -12.2, "asymmetry": 0.36, "Vzz_axis": "along b"}}}, "structure": {"cell": {"a": 19.136, "b": 5.131, "c": 6.701, "beta": 107.79}, "sites": [["Y", "4i", 0.0883, 0, 0.4397], ["Y", "4i", 0.1461, 0, 0.983], ["Y", "4i", 0.2854, 0, 0.6842], ["Y", "4i", 0.4804, 0, 0.2096], ["Ir", "2a", 0, 0, 0], ["In", "4i", 0.3211, 0, 0.2593]], "relaxed_in": "r²SCAN", "starting_structure": "a calculated one from the Alexandria database"}, "ground_state": {"method": "r²SCAN", "program": "dft", "energy_above_hull_meV_per_atom": 86, "magnetic_order": "none"}, "notes_on_the_results": {"notes": ["The parameters are for atoms at rest. Velocities are for the γ ray of 73 keV. The splitting has the sign of eQVzz, for the ground level's tabulated quadrupole moment Q of +751 mb (Stone, IAEA, INDC(NDS)-0833, 2021).", "By Löwdin's projections in the DFT code, Ir's d orbitals hold 8.10 electrons, and dxy + dx²−y² − (dxz + dyz)/2 − dz² is −0.02, with z along the axis of Vzz. These counts move charge from anions to cations, so they compare only between sites with like neighbours, and to about 0.03 electron. A positive imbalance makes Vzz more positive, but uneven p orbitals, which aren't counted, often outweigh it.", "The isomer shift is against Ir metal, from the density at the nucleus by a straight line that is fitted to the measured shifts of 7 sites. So few sites make the known error itself unsure, and five of them are complex ions, which we calculated in salts of our own choice."]}, "run_times": {"this_property": ["r²SCAN single point with electric field gradients (11 atoms, 640 k-points): 3.7 min on 4 vCPUs (Intel Xeon).", "r²SCAN single point with electric field gradients on a coarser k-mesh as a check (11 atoms, 336 k-points): 83 s on 4 vCPUs (Intel Xeon).", "r²SCAN single point (11 atoms, 336 k-points): 17 s on 16 vCPUs (AMD EPYC).", "Together these used 25 vCPU-minutes."]}}